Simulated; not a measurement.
{"formula": "B4C", "space_group": "R-3m", "property": "the electronic and static permittivities, Born charges and optical vibrations at Γ", "method": {"name": "the dielectric response, starting from the crystal as relaxed in PBE", "program": "our DFT code", "run_in": "PBE", "as_run": ["Our DFT code calculated the response to a field and the vibrations at Γ by perturbation theory in PBE, for the relaxed crystal."], "by_quantity": ["birefringence: PBE, of the electrons alone, at long wavelengths; in size", "refractive index: PBE, of the electrons alone, at long wavelengths"], "in_general": "Perturbation theory gives the electronic permittivity and, except in most magnets, the Born charges. Where it can't take the ground state's functional, another stands in. Harmonic vibrations give the ions' part. Against measurements, r²SCAN's electronic permittivity was typically 5% off (HSE06's 2%), at worst 31% high or 66% low, and the top frequency 3%. Across 120 crystals, r²SCAN's static permittivity was typically 4% off below 20, and 21% above. Our DFT code gives the electrons' response and force constants. A repeat uses VASP. Our own scripts take slopes where runs give only forces or Berry phases, impose symmetry and sum rules, find the modes, and apply Gonze and Lee's formulas.", "caveats": ["This is the ideal B₁₂(CCC) structure that was first published. Real boron carbide has mostly B₁₁C icosahedra and C–B–C chains, and a model of that is calculated apart."]}, "notes": ["Our DFT code calculated the response to a field and the vibrations at Γ by perturbation theory in PBE, for the relaxed crystal."], "structure": {"cell": {"a": 5.643, "c": 12.109}, "sites": [["B", "18h", 0.1079, 0.8921, 0.3862], ["B", "18h", 0.1659, 0.8341, 0.1405], ["C", "3a", 0, 0, 0], ["C", "6c", 0, 0, 0.1101]], "relaxed_in": "PBE", "starting_structure": "a calculated one from the Materials Project"}, "values": {"electronic_permittivity": 8.27, "static_permittivity": 9.2, "refractive_index": 2.875, "birefringence": 0.297, "lowest_optical_vibration_at_Γ_in_cm⁻¹": 427, "highest_vibration_at_Γ_without_the_longitudinal_shift_in_cm⁻¹": 1701, "highest_vibration_at_Γ_with_the_longitudinal_shift_in_cm⁻¹": 1755}, "notes_on_the_results": {"notes": ["Electronic permittivity ε∞, with the ions held: 7.69 in the plane of a and b and 9.42 along c, with a mean of 8.27. Well below the gap and above the vibrations, the mean gives a refractive index of 2.875, and the birefringence is 0.297, with the higher index for a field along c.", "Born charges in e, as means over directions: B1 −0.07 (principal values −0.28, −0.20 and +0.26), B2 +0.27 (principal values −0.36, −0.10 and +1.26), C1 +2.95 (principal values +1.30, +1.30 and +6.24), C2 −2.05 (principal values −2.70, −1.72 and −1.72).", "Static permittivity, with the ions free and the cell held: 8.30 in the plane of a and b and 11.0 along c, with a mean of 9.20. Of the 0.93 that the ions add to the mean, 0.23 comes from the vibration at 843 cm⁻¹ (kinetic energy 96% B), 0.20 from that at 1701 cm⁻¹ (98% C) and 0.18 from that at 983 cm⁻¹ (87% B and 13% C). The polar vibrations' mean frequency, weighted by what each adds and taken over inverse squares, is 770 cm⁻¹.", "Optical vibrations at Γ, without the longitudinal shift, run from 427 to 1701 cm⁻¹, and number 42. The lowest one's kinetic energy is 72% C and 28% B, and the highest one's 98% C. With the field that a long polar wave brings, the highest frequency in any direction is 1755 cm⁻¹."]}, "run_times": {"this_calculation": ["Our DFT code, PBE DFPT Γ-point phonons, permittivity and Born charges with their ground state (15 atoms, 175 k-points, 288-point k-mesh for the field's response in a reduced basis): 3.3 min on 16 vCPUs (Intel Xeon)."]}}